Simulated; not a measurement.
{"material": "amorphous Hf₅₄Si₂₄Al₁₁Ti₁₁ oxide", "nominal_atomic_percent": {"Al": 3.74, "Hf": 18.34, "O": 66.04, "Si": 8.15, "Ti": 3.74}, "how_its_cells_were_made": "The learned potential PET-MAD-S 1.6 cooled 6 melts of about 100 atoms (starting temperature 4000 to 4500 K) at 87 to 99 K/ps, with its pressure corrected to DFT's, to 45% of their starting temperature, and then to 300 K in a few ps. VASP, in r²SCAN+rVV10 without spin, then relaxed each glass's atoms and volume at 0 K. Springs kept the hot anions from pairing. So fast a quench leaves more disorder than a real glass has, and the composition may really crystallise or unmix.", "cell": "Number 6 of 6. One cell's values scatter about the glass's.", "atoms_in_the_cell": {"Al": 4, "Hf": 18, "O": 66, "Si": 8, "Ti": 4}, "structure": {"method": "A learned potential's quench, last relaxed in r²SCAN+rVV10 by our DFT code.", "cubic_cell_side_angstrom": 10.848, "positions_angstrom": {"Al": [[1.97, 6.82, 7.36], [9.43, 9.52, 9.63], [1.51, 10.66, 3.5], [8.14, 7.24, 4.6]], "Hf": [[0.68, 5.7, 4.39], [9.32, 6.23, 2.08], [1.52, 9.91, 10.65], [7.65, 9.64, 1.62], [1.58, 3.29, 0.15], [3.98, 1.2, 5.2], [3.74, 5.12, 9.12], [6.78, 7.62, 9.83], [9.18, 6.45, 7.43], [2.72, 6.62, 1.88], [3.75, 9.06, 7.85], [5.9, 7.28, 2.53], [8.76, 9.76, 6.83], [5.93, 2.14, 2.25], [4.47, 10.17, 1.96], [0.91, 6.77, 10.15], [5.99, 9.75, 4.99], [3.8, 1.19, 10.26]], "O": [[8.35, 10.79, 8.76], [10.04, 8.24, 6.27], [5.5, 8.43, 8.6], [2.84, 6.39, 3.98], [0.32, 4.38, 9.85], [7.02, 2.58, 8.13], [10.46, 10.79, 7.01], [5.79, 3.5, 0.72], [7.21, 5.87, 1.17], [3.33, 3.25, 9.89], [8.61, 8.38, 8.32], [6.07, 8.3, 0.75], [3.53, 10.07, 0.16], [5.96, 3.59, 3.55], [7.91, 2.14, 2.21], [2.51, 10.65, 8.77], [7.79, 6.63, 6.2], [5.25, 0.48, 9.05], [0.34, 6.5, 8.22], [3.42, 2.56, 3.94], [0.83, 2.44, 7.81], [6.89, 4.02, 5.95], [10.34, 10.78, 10.62], [4.97, 2.22, 6.57], [0.78, 9.44, 4.49], [5.62, 0.69, 4.04], [4.71, 5.7, 1.84], [9.4, 4.4, 8.15], [3.61, 7.23, 6.57], [1.25, 7.06, 5.71], [8.58, 3.41, 10.84], [2.25, 5.0, 7.67], [6.96, 5.96, 3.89], [6.11, 9.32, 3.0], [5.14, 7.79, 4.57], [3.26, 10.56, 3.54], [2.18, 0.81, 6.03], [5.38, 5.89, 10.21], [3.94, 8.15, 2.19], [1.78, 1.32, 10.67], [7.0, 10.84, 6.54], [2.43, 5.48, 0.09], [4.17, 1.4, 1.36], [1.72, 8.96, 7.08], [5.13, 4.46, 7.95], [1.26, 3.87, 4.53], [9.47, 4.3, 2.31], [10.57, 5.07, 6.2], [0.95, 10.48, 1.76], [8.06, 7.82, 2.68], [0.23, 8.71, 9.61], [4.78, 5.28, 5.21], [10.42, 2.09, 1.25], [4.42, 10.05, 6.26], [9.67, 6.48, 4.07], [1.77, 8.03, 0.66], [8.0, 6.09, 9.19], [8.33, 8.8, 10.78], [9.24, 10.66, 2.19], [7.85, 8.98, 5.09], [1.93, 3.56, 2.03], [0.69, 6.26, 2.38], [1.02, 1.47, 3.54], [6.31, 0.22, 1.27], [2.8, 7.24, 8.94], [9.94, 6.3, 0.13]], "Si": [[1.89, 2.82, 3.5], [5.98, 3.37, 7.14], [10.42, 0.44, 1.33], [5.82, 5.09, 0.75], [4.04, 6.7, 5.09], [6.2, 4.7, 4.65], [0.72, 8.62, 5.84], [9.04, 2.98, 1.51]], "Ti": [[6.81, 0.8, 8.22], [1.21, 0.68, 7.46], [9.2, 4.79, 9.9], [0.44, 4.24, 7.67]]}}, "density": {"method": "The volume that VASP's r²SCAN+rVV10 gave after the learned potential's quench.", "known_error": "It was 4% from the measured density (root mean square) in 45 oxide glasses and dense films.", "g_per_cm3": 6.23}, "thermal_conductivity": {"method": "Calculated by the harmonic theory of Allen and Feldman, in r²SCAN+rVV10 without spin, by our plane-wave PAW DFT code. That relaxed the cell's atoms again at its volume, to 0.003 eV/Å, and found its force constants by perturbation theory, at 500 eV and Γ. They were interpolated to 4×4×4 wavevectors, with the long-ranged forces of the Born charges. A mode's diffusivity sums its couplings to the others by the heat flux, and we gave that sum's delta function a Gaussian's standard deviation of 1.3 meV, which is four spacings of the lower half of the modes. The modes have Bose–Einstein statistics, and the structure is frozen at every temperature. Anharmonicity, the long free paths of sound waves, any electrons' heat and a film's interfaces are left out.", "known_error": "It usually reads low, and it failed its check on films. For about 55 bulk oxide glasses at room temperature, it gave a median 0.8 of the measured value, and 0.65 to 1.1 for eight in ten. About a quarter of those were measured as diffusivities, which we multiplied by our own heat capacities. For 19 oxide and nitride films the median was 0.8 too, but that range was 0.5 to 1.6, and it predicted the changes between one laboratory's films no better than assuming none. In–Zn and In–Ga–Zn oxides read 0.45 to 0.75, and no oxide of Hf or Zr could be checked. Other temperatures are nearly unchecked, and the cold values can be much lower still, as Si₃N₄'s was at 100 K.", "at_300_k_w_per_m_k": 0.731, "along_x_y_and_z_at_300_k_w_per_m_k": [0.697, 0.8, 0.695], "by_temperature_w_per_m_k": {"100 K": 0.351, "150 K": 0.489, "200 K": 0.595, "250 K": 0.673, "300 K": 0.731, "400 K": 0.806, "500 K": 0.85, "600 K": 0.877}}, "dielectric_response": {"method": "Perturbation theory in r²SCAN+rVV10 by our DFT code, on a shifted 2×2×2 mesh, with the ions' part from the harmonic modes at Γ. One soft mode can dominate that part in a cell.", "known_error": "These weren't themselves checked against measurements. In 356 oxide cells both constants were a median 2% above those of a method in VASP, whose static constant erred by about 25% against measured oxides. That one was 1.6 to 1.8 times too high for five of nine films with much La or Zr, and only 0.4 to 0.6 of the four highest measured constants, those of Nb₂O₅, SrTa₂O₆, LaLuO₃ and a bismuth borate.", "electronic_dielectric_constant": 3.62, "static_dielectric_constant": 13.5, "mean_born_charges_e": {"Al": 3.02, "Hf": 4.78, "O": -2.19, "Si": 3.58, "Ti": 4.41}}, "run_times": ["r²SCAN+rVV10 relaxation, perturbation theory with a field and Allen–Feldman sums in our DFT code (100 atoms): 473 s on 16 vCPUs (AMD EPYC)."]}